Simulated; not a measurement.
{"step": "TiI4* + AlI3* → AlI4* + TiI3*", "face": "γ-TiAl(110)", "about": "Part of a network of reactions for the thermal atomic layer deposition of TiAl on itself. The slab was cut from the crystal at rev-vdW-DF2's lattice (a = 2.808, c = 4.064 Å), and is 8.4 Å thick, with its lowest 57% of atoms held and Al outermost. Its indices are those of the usual four-atom cell, whose a is √2 times that one. In rev-vdW-DF2 it had the lowest surface energy, by only 1 to 3%, of 8 endings of 5 low-index faces that aren't polar, each in its smallest cell, at chemical potentials midway between those of the film's equilibria with its two neighbouring solids. In rev-vdW-DF2's tests of this slab with Cl, CO and an adatom, a finer k-mesh than the energies' moved an energy of adsorption by up to 0.02 eV (1.3%), a wider cell (where the site was the same) by 0.02 eV (1.4%), and more held layers by 0.09 eV (6.0%), where the percentages are of those energies' mean size. The film is taken to be this form of the crystal, though it may grow in another, or be amorphous. The clean slab has no moment in rev-vdW-DF2, but r²SCAN+rVV10 has a magnetic state that is 5 meV an atom lower, which isn't used.", "method": "Plane-wave PAW DFT in our DFT code. rev-vdW-DF2 made the structures and vibrations, from starts that learned potentials proposed, and r²SCAN+rVV10, optB88-vdW and RPBE are single points on those structures. optB88-vdW is close kin to rev-vdW-DF2, so their agreement shows little, and RPBE has no dispersion, so it binds large fragments too weakly. A star marks what is adsorbed. Each fragment is alone in its cell on a clean face, where a film that grows is crowded and rough. Energies are electronic, with no zero-point energy unless they say so. The slab is Al48Ti36, with its lowest 48 atoms held, in a cell of 1.37 nm² by 27.5 Å, with a dipole correction. Its k-mesh is 2×2 shifted for structures and 3×3 for energies, which are extrapolated from a Gaussian smearing of 0.2 eV. Each energy had a search for lower electronic states. rev-vdW-DF2's also tested for a magnet, and the other methods have spin only where it found one. Wavenumbers are with the slab held still, so by the reduced mass the stretch of a bond to one of its atoms is too low, by up to about half where that atom is much the lighter. Reactants and products are each at their lowest found, and apart, from runs that aren't among those timed here. For a metal complex that any cycle doses, a whole silane, H2, O2, O3 and N2O, that is only among the forms in which it lands from the gas. Atoms count as bonded within 1.22 times the sum of their covalent radii plus 0.1 Å, and hollows of different stacking aren't told apart.", "search": "The learned potential PET-MAD began 36 scans and 80 guesses with the bonds half made, and refined the lowest. DFT tried 1 of the lowest paths, and a lower one may exist. Moves between sites and conformers are taken to be faster than the step. One calculator jumped between all these structures, which is the likely cause of any warning on its trajectory's energy.", "known_errors": ["Against 15 barriers of small molecules on Ru, Rh, Ir and NiAl, derived from measurements (three are those of functionals that match molecular beams, one of them RPBE), the mean absolute error was 0.41 eV (46% of the mean size) in rev-vdW-DF2, 0.50 (55%) in r²SCAN+rVV10, 0.35 (39%) in optB88-vdW and 0.16 (18%) in RPBE. On average rev-vdW-DF2 put the 7 from the gas 0.56 eV (77%) too low, the 5 splittings on the surface 0.29 eV (31%) too low and the 3 recombinations 0.28 eV (22%) too high. In rev-vdW-DF2, 29 differences between them of over 0.2 eV (0.87 on average) were 58% off, and 86% had the right sign. So rev-vdW-DF2 missed our pass mark (0.2 eV and 25%, with differences under 50% off and 85% right in sign). RPBE met it. Trends between faces are barely tested. No measured case had a halogen, a precursor or a large ligand, or was on Mo or a silicide.", "In all 26 whole reactions that were checked against tabulated enthalpies (of metal halides, carbonyls and RuO₄), all four methods put the way from the gaseous precursor to the film too far uphill, by a mean 1.6 to 1.9 eV a molecule (47% to 57% of the mean size). Their spread doesn't show this error, and how it's shared among the steps is unknown.", "A random 162 steps were searched again on PET-MAD alone, about three times as hard and from another seed. In rev-vdW-DF2 its top was over 0.1 eV lower (about 14% of a typical barrier) in 24, and that much higher in 11. Only 10 of the lower ones were converged saddles that lead to the products, and those were at most 0.5 eV lower.", "As a test of the program alone, VASP made r²SCAN+rVV10 single points on the same structures for 1099 steps of smaller fragments without spin. Its barriers differed from our DFT code's by a mean 0.004 eV (0.6% of their mean size), and by at most 0.03."], "outcome": "On the lowest proposed path DFT couldn't converge this step's saddle, so the barrier is only an estimate, which may be too high or too low. The top is no stationary point: DFT relaxed it with its reacting coordinates held where PET-MAD's path was highest, and with springs on any other bond within the adsorbate that was about to part. ", "in_rev-vdW-DF2": {"apart": {"TiI4*": "I to 1 Al (×3)", "AlI4*": "Al to 2 Al and 2 Ti; I to 1 Al (×2); I to 2 Al and 2 Ti (×2)", "TiI3*": "Ti to 4 Al and 1 Ti; I to 1 Al (×3)"}, "at_the_top": {"bonds_to_the_slab_Å": {"I3–Al(s)": [2.98], "I4–Al(s)": [3.0], "I5–Al(s)": [3.0], "Al6–Ti(s)": [2.65], "Al6–Al(s)": [2.77, 2.86, 2.93, 3.07], "I7–Al(s)": [2.84], "I8–Al(s)": [2.92], "I9–Al(s)": [2.82]}, "own_bonds_Å": {"Ti1–I2": 2.56, "Ti1–I3": 2.6, "Ti1–I4": 2.66, "Ti1–I5": 2.65, "Al6–I7": 2.77, "Al6–I8": 2.71, "Al6–I9": 2.85}, "bader_charge_e": -1.84, "bader_charges_e": {"Ti1": 1.46, "I2": -0.44, "I3": -0.52, "I4": -0.56, "I5": -0.55, "Al6": 0.83, "I7": -0.7, "I8": -0.69, "I9": -0.67}, "work_function_eV": {"clean": 4.29, "with_it": 4.81}, "d_band_centre_of_the_bonded_atoms_when_clean_eV": 1.13, "moment_of_the_cell_μB": 0.45, "largest_move_of_a_slab_atom_Å": 0.17, "wavenumbers_cm-1": "12 14 15 18 26 29 30 31 38 44 54 56 56 59 61 65 75 77 86 95 121 172 238 251 259 283 302", "structure_Å": "Ti1 0.00 0.00 3.94; I2 -0.03 -0.08 6.50; I3 1.68 1.77 3.04; I4 -2.38 0.77 3.05; I5 1.16 -2.19 2.99; Al6 3.79 5.70 1.41; I7 5.19 3.82 2.89; I8 1.60 6.20 2.94; I9 5.38 7.69 2.70; Al(s) 1.63 1.26 0.10; Al(s) -2.36 1.21 0.09; Al(s) 1.63 -1.58 0.09; Ti(s) 3.72 5.46 -1.22; Al(s) 5.89 6.87 0.05; Al(s) 1.53 6.86 0.09; Al(s) 1.62 4.07 -0.03; Al(s) 5.81 4.02 0.12"}}, "notes": ["AlI3* has no energy, as it relaxed to AlI2* + I*.", "TiI4* is taken as it lands from the gas, with no full bond from its Ti to the slab. A form with one may be much lower, and may be the one in which it lands on another face."], "doubts": ["Some of these results are doubtful; see the notes after them."], "notes_on_the_results": {"doubts": ["TiI4* has a moment, but r²SCAN+rVV10 would make the whole slab a magnet. So that method ran without spin, and its energy includes rev-vdW-DF2's change with spin, of -0.06 eV.", "TiI4* has a moment in RPBE that differs from rev-vdW-DF2's by over 2 μB, so that energy may include the slab's own magnetism.", "The top has a moment, but r²SCAN+rVV10 would make the whole slab a magnet. So that method ran without spin, and its energy includes rev-vdW-DF2's change with spin, of -0.05 eV.", "The top has a moment in RPBE that differs from rev-vdW-DF2's by over 2 μB, so that energy may include the slab's own magnetism."]}, "run_times": ["a search for a fragment's poses with the learned potential PET-MAD (89 atoms): 401 s on 16 vCPUs (AMD EPYC).", "a search for a step's saddles with the learned potential PET-MAD (93 atoms): 3,399 s on 16 vCPUs (Intel Xeon).", "rev-vdW-DF2 search for a saddle and its ends in our DFT code, with the learned potential PET-MAD choosing the steps (93 atoms): 1,332 s on 16 vCPUs (Intel Xeon).", "rev-vdW-DF2 relaxation of a slab in our DFT code (84 atoms): 24 s on 16 vCPUs (AMD EPYC).", "rev-vdW-DF2 single point on a slab in our DFT code, with a search for lower electronic states, 4 runs (84 to 93 atoms): 22 to 523 s each on 16 vCPUs (AMD EPYC, Intel Xeon).", "r²SCAN+rVV10 single point on a slab in our DFT code, with a search for lower electronic states, 2 runs (84 to 93 atoms): 122 to 516 s each on 16 vCPUs (AMD EPYC, Intel Xeon).", "optB88-vdW single point on a slab in our DFT code, with a search for lower electronic states, 2 runs (84 to 93 atoms): 37 to 796 s each on 16 vCPUs (AMD EPYC, Intel Xeon).", "RPBE single point on a slab in our DFT code, with a search for lower electronic states, 2 runs (84 to 93 atoms): 27 to 829 s each on 16 vCPUs (AMD EPYC, Intel Xeon).", "rev-vdW-DF2 force constants of an adsorbate by finite differences in our DFT code, 2 runs (93 atoms): 947 to 1,172 s each on 16 vCPUs (Intel Xeon)."]}